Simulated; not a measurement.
{"formula": "Ca2Cu4SnAs3", "space_group": "P-4m2", "property": "Bader charges", "method": {"name": "r²SCAN, with Bader's analysis of the density", "program": "our DFT code", "known_error": "In our tests on over 100 crystals, our DFT code's and VASP's mean charges of an element differed by 0.01 e in the median, and by about 0.3 e at most, in perchlorates, where our DFT code's match a calculation with all the electrons."}, "notes": ["Sites are numbered by element in the order of the structure's list, and are given only where an element's atoms differ by 0.05 e or more.", "A Bader charge is not an oxidation state: in a salt it's usually smaller, and in an alloy it also counts how the atoms share the space.", "Our own script averages the atoms' charges, and gives any maximum of the density on a bond between two like atoms of a non-metal or metalloid to those atoms.", "Electrons between the atoms, as in an electride, count as an atom's unless the density has a maximum there.", "The values leave out spin–orbit coupling."], "structure": {"cell": {"a": 4.168, "c": 10.571}, "sites": [["Ca", "2g", 0, 0.5, 0.2284], ["Cu", "1a", 0, 0, 0], ["Cu", "1b", 0.5, 0.5, 0], ["Cu", "2g", 0, 0.5, 0.647], ["Sn", "1c", 0.5, 0.5, 0.5], ["As", "1d", 0, 0, 0.5], ["As", "2g", 0, 0.5, 0.8695]], "relaxed_in": "r²SCAN", "starting_structure": "a calculated one from the Alexandria database"}, "values": {"mean_charges_e": {"Ca": 1.44, "Cu": -0.05, "Sn": 0.08, "As": -0.92}, "charges_of_unlike_sites_e": {"Cu1": 0.1, "Cu2": 0.09, "Cu3": -0.19, "As1": -0.7, "As2": -1.03}, "mean_basin_volumes_Å3": {"Ca": 14.0, "Cu": 15.2, "Sn": 23.1, "As": 23.9}}, "ground_state": {"method": "r²SCAN", "program": "our DFT code", "energy_above_hull_meV_per_atom": 57, "magnetic_order": "none"}, "run_times": {"this_property": ["Our DFT code, r²SCAN single point with Bader charges (10 atoms, 486 k-points): 51 s on 4 vCPUs (Intel Xeon)."]}}